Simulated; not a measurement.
{"material": "amorphous SiO₂/largely crystalline HfO₂ with an oxide layer of 50% P and 50% V, at 10.9×10¹⁴ cations/cm²", "family": "thinner and thicker dipole layers between amorphous silica and largely crystalline hafnia", "design": {"dopant": "P", "codopant": "V", "share": 50, "cations": 12}, "added_cations_1e14_per_cm2": {"P": 5.44, "V": 5.44}, "method": "Learned potentials made this structure. NEP89 quenched the two films, and PET-MAD relaxed them, and then, with every mass set to 25 u, melted the middle of the stack at 5000 K, held it at 3200 K for 4.5 ps, cooled it to 1400 K in 9 ps and then to 100 K, and relaxed it. r²SCAN at 500 eV (PAW, Γ point, dipole correction) then relaxed it for up to 12 steps, towards 0.12 eV/Å. Atoms tagged 0 stayed where the potentials put them, and those tagged 2 moved as one body. The undoped stacks' and crystalline oxides' values were calculated beforehand in the DFT code, with the same PAW files. A threshold shift is the vacuum step of a blank, which is the same stack with a layer of HfO₂, less this stack's. In trials with P alone, at eight cations a cell, no chain of bonds joined the silica to the hafnia in 3 of 16 cells. The shift of such a cell is that of two separate faces with the oxide between them, and not of a bonded gate stack. The blank's layer has as many cations as this one. What HSE06 adds to the blank is taken from a blank with eight. No cell was tested for whether bonds still join the silica to the hafnia.", "check_against_measurements": "At this dose the method failed its check. With La, Al and Y, mean shifts from the blank were 0.37 V off, where predicting no shift gives 0.29, though the three came out in the measured order. From the stack with no layer, which wasn't the check's zero, they were 0.20 V off. The measured values were interpolated or scaled from other doses, and the other elements and quantities are unchecked at this one. No measured shift was compared for P. No measured shift was compared for V.", "limits": "There is no silicon channel, gate metal or fixed charge, and the layer was put at the interface by hand. The potentials have no explicit long-range electrostatics. PET-MAD's energies favour large dipoles more than r²SCAN's do, so it probably exaggerates differences between layers. The slab's free faces can set its gap. The melt's height is fixed by an assumed volume for each oxide, which the added thickness mostly repeats.", "note": "This is one small glass. Its step scatters from glass to glass by 0.6 to 1.2 V, depending on the layer, so only the mean of many is a prediction. A state's shares are as the DFT code divides it among the atoms, and another division would give other shares.", "zero_of_the_shifts": "The blank only adds HfO₂ to HfO₂, which should shift nothing, yet its vacuum step lies 0.41 ± 0.05 V from that of the stack with no layer, for an unknown cause. So the zero of these shifts is unsure by about that much, and those from the blank were mostly more negative than the measured ones.", "r2SCAN": {"vacuum_step_hafnia_less_silica_eV": -2.656, "slab_gap_eV": 1.65, "highest_filled_state_shares": {"Si": 0.02, "O": 0.96, "Hf": 0.01, "P": 0.0, "V": 0.01}, "lowest_empty_state_shares": {"Si": 0.0, "O": 0.25, "Hf": 0.03, "P": 0.01, "V": 0.71}, "threshold_shift_V": 0.721, "largest_force_left_eV_per_angstrom": 0.103, "dopants": {"P": {"effective_coordination_number": 3.91, "oxygen_bond_angstrom": 1.532, "share_of_its_oxygens_on_Si": 0.1, "share_of_its_oxygens_on_Hf": 0.24}, "V": {"effective_coordination_number": 3.83, "oxygen_bond_angstrom": 1.728, "share_of_its_oxygens_on_Si": 0.15, "share_of_its_oxygens_on_Hf": 0.41}}, "Si_O_Si_bridges": 44, "oxygens_on_one_Si": 8, "O_O_bonds": 0}, "structure_from_the_learned_potentials": {"cell_angstrom": [10.5, 10.5, 32.0], "elements": "Si O Si Si Si O O Si O O Si O O O O O Si O Si O O O O Si O Si Si O O O O Si O O O Si Si Si O O O Si Si Si Si O Si O O O O O O Si O O Si O O O O O O O O O Si O O Si O O Hf Hf O O O O Hf O Hf O O O O O O O Hf O O O O Hf Hf O O O Hf Hf O O Hf Hf O O O Hf O O O O O O O Hf Hf O Hf O O O O O O O O Hf O Hf O Hf Hf O O Hf O Hf O Hf O Hf Hf O O P O V O O O O V O P O P O O V P O O V O O O O O O O O P O P O O O O O V O O O V O", "tags": "000101000001100001110101011000110100001110110110101011000011010011101011212221211122111211212222122122212211221122212211112211121211211221221111111111111111111111111111111111111111111111", "positions_angstrom": [[4.517, 4.554, 6.228], [3.075, 4.313, 6.921], [4.161, 9.939, 6.245], [8.694, 7.115, 11.99], [8.043, 7.101, 6.311], [4.475, 0.407, 10.188], [4.951, 3.144, 5.572], [3.866, 0.668, 8.726], [1.1, 3.578, 8.588], [8.564, 9.489, 8.677], [5.426, 1.963, 6.588], [9.743, 0.349, 10.676], [1.375, 1.797, 11.221], [9.339, 2.092, 8.316], [1.422, 2.11, 6.481], [8.844, 5.83, 5.714], [1.598, 0.598, 7.061], [7.218, 6.577, 11.645], [4.071, 0.661, 13.396], [8.974, 8.388, 11.048], [9.036, 8.365, 6.373], [4.738, 6.097, 12.159], [6.899, 2.22, 7.154], [2.833, 4.844, 15.693], [2.257, 0.732, 8.54], [5.714, 6.897, 11.149], [8.606, 9.774, 10.276], [7.51, 6.721, 7.808], [4.508, 1.939, 7.942], [8.569, 0.456, 6.419], [1.394, 9.537, 11.439], [2.12, 8.743, 12.67], [5.689, 4.797, 7.335], [2.816, 4.367, 11.837], [2.621, 10.382, 6.026], [6.006, 6.187, 8.107], [9.541, 4.578, 6.43], [8.461, 1.982, 6.935], [5.372, 8.499, 11.117], [5.641, 6.206, 9.671], [0.14, 0.478, 13.228], [9.264, 9.726, 7.209], [2.058, 2.93, 12.213], [3.219, 5.77, 12.624], [1.624, 3.633, 7.035], [4.968, 7.375, 18.135], [0.539, 0.431, 11.665], [5.227, 0.574, 5.774], [9.803, 5.926, 11.817], [0.638, 4.596, 6.17], [7.415, 5.61, 14.753], [5.017, 7.252, 7.386], [3.355, 9.71, 13.102], [5.596, 10.133, 11.112], [9.304, 4.631, 8.063], [4.519, 5.859, 5.237], [5.155, 7.275, 5.76], [0.322, 10.137, 7.254], [8.687, 7.529, 13.568], [1.953, 0.68, 15.143], [6.736, 7.377, 5.376], [8.584, 8.813, 15.771], [4.384, 8.617, 5.339], [4.37, 9.854, 7.885], [2.437, 7.18, 12.283], [9.703, 3.651, 10.547], [9.879, 4.31, 12.046], [8.979, 3.137, 5.913], [4.525, 0.919, 14.912], [10.008, 3.449, 8.948], [1.431, 1.097, 17.689], [3.086, 3.294, 15.712], [3.655, 2.861, 25.243], [3.442, 1.471, 16.515], [8.898, 1.45, 24.757], [3.657, 1.488, 26.717], [1.908, 3.979, 24.94], [6.903, 5.114, 22.232], [0.156, 2.864, 25.238], [5.307, 10.251, 21.102], [5.26, 1.157, 22.639], [2.159, 9.546, 20.156], [5.403, 1.45, 24.757], [3.653, 6.748, 26.688], [8.29, 0.102, 20.305], [0.003, 7.856, 23.097], [7.067, 3.885, 19.776], [1.91, 9.235, 24.929], [5.306, 6.531, 22.66], [1.821, 4.03, 21.822], [7.155, 4.309, 26.761], [1.144, 8.715, 13.973], [3.652, 4.306, 26.763], [0.158, 8.118, 25.209], [5.403, 5.457, 26.327], [8.904, 3.976, 24.946], [0.734, 9.31, 16.418], [3.661, 9.544, 26.747], [8.908, 0.194, 26.335], [1.93, 5.904, 22.695], [5.403, 3.976, 24.951], [0.157, 4.309, 26.756], [7.158, 8.115, 25.213], [1.894, 9.445, 18.051], [0.154, 6.748, 26.681], [5.401, 6.704, 24.735], [3.756, 2.578, 23.17], [8.925, 6.701, 22.576], [5.412, 9.233, 24.932], [1.908, 6.708, 24.731], [3.764, 5.707, 16.766], [6.872, 8.652, 19.048], [7.152, 1.49, 26.718], [0.16, 9.546, 26.747], [0.157, 1.49, 26.708], [8.94, 1.157, 22.651], [3.659, 8.116, 25.21], [7.152, 6.749, 26.689], [2.007, 1.885, 22.538], [3.852, 8.027, 23.14], [7.238, 0.037, 22.673], [7.096, 2.548, 23.161], [8.899, 6.705, 24.732], [7.162, 9.545, 26.752], [10.346, 5.281, 22.481], [0.075, 0.042, 22.245], [10.363, 9.652, 19.292], [1.907, 5.457, 26.32], [1.283, 2.008, 20.573], [7.153, 2.862, 25.244], [0.101, 2.545, 23.082], [7.003, 9.073, 21.147], [8.905, 5.456, 26.322], [1.917, 7.439, 21.427], [7.133, 7.769, 22.983], [5.41, 0.194, 26.336], [1.911, 1.452, 24.755], [10.484, 3.82, 21.038], [8.908, 9.234, 24.93], [1.911, 0.194, 26.333], [3.291, 0.234, 22.451], [0.399, 8.87, 21.225], [3.665, 9.01, 21.38], [3.8, 5.359, 22.782], [7.131, 10.339, 10.632], [6.514, 7.423, 18.26], [10.258, 6.483, 17.668], [0.681, 10.187, 14.889], [1.319, 5.012, 16.328], [3.048, 5.512, 14.231], [8.959, 8.068, 21.093], [9.772, 1.634, 19.018], [6.98, 3.484, 21.594], [7.134, 7.153, 16.934], [8.484, 10.258, 16.221], [8.662, 4.049, 13.167], [9.266, 0.246, 19.113], [8.499, 4.698, 17.915], [9.572, 0.59, 15.597], [1.436, 2.37, 18.829], [8.231, 4.316, 14.651], [3.553, 10.2, 17.513], [7.791, 2.319, 17.373], [6.702, 2.038, 16.286], [0.667, 3.663, 12.791], [7.22, 3.19, 14.937], [7.08, 0.279, 15.876], [8.706, 2.763, 21.372], [9.443, 4.386, 15.578], [5.432, 0.441, 12.505], [5.265, 2.219, 17.126], [5.32, 7.735, 21.051], [3.63, 6.444, 18.148], [0.464, 3.99, 18.822], [7.956, 5.013, 19.264], [8.534, 10.26, 17.8], [5.573, 2.637, 21.253], [2.529, 7.502, 18.024], [6.25, 8.045, 14.456], [2.957, 2.811, 18.546], [10.342, 4.978, 17.242], [3.178, 1.998, 12.95], [9.027, 5.332, 20.334], [3.603, 5.607, 19.348], [7.598, 7.459, 14.968], [6.954, 6.232, 19.239]]}, "structure_after_r2SCAN": {"cell_angstrom": [10.5, 10.5, 32.0], "elements": "Si O Si Si Si O O Si O O Si O O O O O Si O Si O O O O Si O Si Si O O O O Si O O O Si Si Si O O O Si Si Si Si O Si O O O O O O Si O O Si O O O O O O O O O Si O O Si O O Hf Hf O O O O Hf O Hf O O O O O O O Hf O O O O Hf Hf O O O Hf Hf O O Hf Hf O O O Hf O O O O O O O Hf Hf O Hf O O O O O O O O Hf O Hf O Hf Hf O O Hf O Hf O Hf O Hf Hf O O P O V O O O O V O P O P O O V P O O V O O O O O O O O P O P O O O O O V O O O V O", "tags": "000101000001100001110101011000110100001110110110101011000011010011101011212221211122111211212222122122212211221122212211112211121211211221221111111111111111111111111111111111111111111111", "positions_angstrom": [[4.517, 4.554, 6.228], [3.075, 4.313, 6.921], [4.161, 9.939, 6.245], [8.73, 7.174, 11.968], [8.043, 7.101, 6.311], [4.482, 0.414, 10.182], [4.951, 3.144, 5.572], [3.866, 0.668, 8.726], [1.1, 3.578, 8.588], [8.564, 9.489, 8.677], [5.426, 1.963, 6.588], [9.75, 0.423, 10.54], [1.359, 1.906, 11.071], [9.339, 2.092, 8.316], [1.422, 2.11, 6.481], [8.844, 5.83, 5.714], [1.598, 0.598, 7.061], [7.244, 6.668, 11.617], [4.055, 0.736, 13.254], [9.063, 8.456, 11.058], [9.036, 8.365, 6.373], [4.736, 6.125, 12.127], [6.899, 2.22, 7.154], [2.559, 4.839, 15.427], [2.257, 0.732, 8.54], [5.728, 6.93, 11.127], [8.63, 9.805, 10.25], [7.51, 6.721, 7.808], [4.508, 1.939, 7.942], [8.569, 0.456, 6.419], [1.458, 9.666, 11.247], [2.144, 8.826, 12.463], [5.689, 4.797, 7.335], [2.765, 4.443, 11.673], [2.621, 10.382, 6.026], [6.006, 6.187, 8.107], [9.541, 4.578, 6.43], [8.461, 1.982, 6.935], [5.364, 8.524, 11.093], [5.651, 6.213, 9.672], [0.099, 0.543, 13.029], [9.264, 9.726, 7.209], [2.033, 3.009, 12.089], [3.173, 5.846, 12.452], [1.624, 3.633, 7.035], [4.617, 7.387, 17.842], [0.56, 0.523, 11.479], [5.227, 0.574, 5.774], [9.814, 5.959, 11.803], [0.638, 4.596, 6.17], [7.228, 5.643, 14.384], [5.017, 7.252, 7.386], [3.353, 9.774, 12.99], [5.618, 10.148, 11.083], [9.304, 4.631, 8.063], [4.519, 5.859, 5.237], [5.155, 7.275, 5.76], [0.322, 10.137, 7.254], [8.746, 7.584, 13.554], [1.863, 0.636, 14.943], [6.736, 7.377, 5.376], [8.288, 8.76, 15.811], [4.384, 8.617, 5.339], [4.37, 9.854, 7.885], [2.464, 7.278, 12.047], [9.684, 3.665, 10.518], [9.856, 4.338, 11.983], [8.979, 3.137, 5.913], [4.476, 1.044, 14.778], [10.008, 3.449, 8.948], [1.042, 1.16, 17.364], [2.844, 3.294, 15.398], [3.17, 2.559, 24.785], [3.271, 1.542, 16.32], [8.413, 1.148, 24.3], [3.172, 1.187, 26.259], [1.423, 3.677, 24.483], [6.424, 4.871, 21.837], [-0.329, 2.563, 24.78], [4.863, 10.023, 20.674], [4.8, 0.919, 22.184], [1.734, 9.364, 19.803], [4.919, 1.149, 24.299], [3.168, 6.447, 26.23], [7.928, 0.021, 20.082], [-0.472, 7.618, 22.653], [6.625, 3.763, 19.36], [1.425, 8.934, 24.471], [4.838, 6.247, 22.206], [1.347, 3.868, 21.308], [6.671, 4.008, 26.304], [1.103, 8.758, 13.716], [3.167, 4.005, 26.305], [-0.326, 7.817, 24.751], [4.919, 5.155, 25.869], [8.419, 3.674, 24.488], [0.453, 9.267, 16.12], [3.176, 9.243, 26.289], [8.423, -0.107, 25.877], [1.482, 5.667, 22.229], [4.918, 3.675, 24.493], [-0.327, 4.007, 26.298], [6.673, 7.814, 24.755], [1.583, 9.475, 17.731], [-0.33, 6.447, 26.223], [4.916, 6.402, 24.277], [3.255, 2.28, 22.701], [8.47, 6.446, 22.096], [4.928, 8.932, 24.474], [1.423, 6.407, 24.273], [3.473, 5.634, 16.557], [6.607, 8.559, 18.65], [6.668, 1.189, 26.261], [-0.325, 9.245, 26.289], [-0.328, 1.188, 26.25], [8.449, 0.912, 22.172], [3.175, 7.815, 24.753], [6.668, 6.447, 26.232], [1.532, 1.485, 22.109], [3.354, 7.708, 22.684], [6.77, -0.242, 22.31], [6.547, 2.263, 22.715], [8.415, 6.404, 24.274], [6.677, 9.244, 26.294], [9.894, 5.032, 22.137], [-0.305, -0.157, 21.869], [9.98, 9.658, 18.96], [1.422, 5.155, 25.862], [1.148, 1.752, 20.128], [6.668, 2.561, 24.786], [-0.359, 2.296, 22.574], [6.571, 8.856, 20.772], [8.42, 5.155, 25.864], [1.43, 7.22, 20.974], [6.687, 7.497, 22.553], [4.926, -0.107, 25.878], [1.426, 1.151, 24.298], [10.024, 3.589, 20.661], [8.423, 8.932, 24.472], [1.426, -0.107, 25.875], [2.859, -0.101, 22.092], [-0.046, 8.661, 20.821], [3.242, 8.741, 20.953], [3.343, 5.077, 22.357], [7.158, 10.343, 10.639], [6.165, 7.33, 17.905], [9.914, 6.431, 17.321], [0.56, 10.19, 14.621], [1.03, 4.971, 16.023], [2.847, 5.601, 14.033], [8.518, 7.88, 20.661], [9.414, 1.678, 18.991], [6.472, 3.26, 21.143], [6.714, 6.981, 16.572], [8.226, 10.268, 15.979], [8.538, 4.002, 12.933], [8.914, 0.277, 18.898], [8.18, 4.64, 17.609], [9.344, 0.494, 15.284], [1.232, 2.386, 18.493], [7.956, 4.303, 14.349], [3.255, 10.29, 17.349], [7.632, 2.326, 16.828], [6.41, 2.031, 15.888], [0.65, 3.701, 12.739], [6.868, 3.236, 14.546], [6.853, 0.265, 15.519], [8.175, 2.615, 21.043], [9.129, 4.304, 15.331], [5.46, 0.49, 12.46], [5.103, 2.281, 16.923], [4.931, 7.522, 20.643], [3.277, 6.465, 17.858], [0.16, 3.921, 18.485], [7.54, 4.9, 18.915], [8.175, 10.489, 17.556], [5.106, 2.369, 20.756], [2.2, 7.522, 17.623], [6.221, 8.148, 14.092], [2.771, 2.8, 18.157], [10.035, 4.921, 16.918], [3.167, 2.057, 12.784], [8.574, 5.173, 20.046], [3.209, 5.709, 19.111], [7.451, 7.474, 14.767], [6.552, 6.127, 18.898]]}, "run_times": ["melt and quench of 2 cells with the learned potential PET-MAD, 64 runs (186 atoms): 2,482 to 6,458 s each on 4 vCPUs (AMD EPYC, Intel Xeon).", "r²SCAN relaxation, 127 runs (186 atoms): 178 to 1,046 s each on 16 vCPUs (AMD EPYC, Intel Xeon).", "HSE06 single point, 4 runs (186 atoms): 775 to 1,343 s each on 16 vCPUs (AMD EPYC, Intel Xeon)."]}